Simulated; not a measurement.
{"formula": "Ni2Rh2Zn", "space_group": "C2/m", "property": "optical response and colour of a metal", "method": {"name": "r²SCAN", "program": "dft", "known_error": "In our tests on 21 metals, its reflectance near 633 nm missed the measured one by 4 percentage points in the median, but by 19 to 28 in copper, TiN and AuAl₂, and in an earlier test by 38 in VN."}, "notes": ["The spectrum is that of independent particles, without local fields or spin–orbit coupling. The free electrons' damping isn't calculated, but taken as 0.1 eV. The transitions between bands are smeared by 0.1 eV, and their lifetimes, which would smooth peaks and dips, are left out.", "A reflectance is a flat surface's at normal incidence, and the colour is that of its mirror reflection in daylight. They and ε are means over polarisations. The film is free-standing and has that mean ε, and the sunlight is AM1.5G. The sphere is far smaller than the wavelength, and a value for a range is a mean over photon energy.", "These are the figures of the magnetic order that is given, and can change much with that order. The plasma energy and colour can be far off if the moments are false.", "The lowest plasmon is taken as the first energy at which ε₁ rises through zero with an ε₂ under 2, or under 5 if that zero is sharp.", "The remaining notes are on the crystal's structure and ground state.", "r²SCAN can give a metal moments that are too large, or that the real one lacks, and can choose the wrong order."], "structure": {"cell": {"a": 8.098, "b": 3.687, "c": 5.784, "beta": 133.79}, "sites": [["Ni", "4i", 0.1976, 0, 0.5965], ["Rh", "4i", 0.405, 0, 0.2064], ["Zn", "2a", 0, 0, 0]], "relaxed_in": "r²SCAN", "starting_structure": "a calculated one from the Alexandria database"}, "values": {"unscreened_plasma_energy_of_free_electrons_eV": 4.15, "least_unscreened_plasma_energy_over_polarisations_eV": 3.4, "polarisation_of_plasmon_and_onset": "in the direction in which the crystal conducts best", "lowest_plasmon_eV": null, "interband_onset_eV": null, "reflectance_percent": {"450 nm": 65, "550 nm": 69, "633 nm": 70, "650 nm": 70}, "permittivity_at_633_nm": {"ε1": -15, "ε2": 32}, "interband_ε2": {"0.5 eV": 96, "0.75 eV": 74, "1 eV": 61, "1.25 eV": 54, "1.5 eV": 46, "2 eV": 30, "3 eV": 13, "5 eV": 5.5}, "plasmonic_quality_−ε1/ε2_at_633_nm": 0.47, "colour_CIELAB": {"L*": 86, "a*": 0, "b*": 3, "C*": 3}, "sunlight_absorbed_by_an_opaque_piece_percent": 30, "daylight_through_a_10_nm_film_percent": 15, "width_of_hyperbolic_range_eV": 0.0, "absorption_of_a_small_sphere_in_water_um2_per_um3": {"400 to 700 nm": 12, "700 to 1350 nm": 2.8}, "mean_interband_ε2_from_800_to_2500_nm": 64}, "ground_state": {"method": "r²SCAN", "program": "dft", "energy_above_hull_meV_per_atom": 66, "magnetic_order": "ferromagnetic"}, "notes_on_the_results": {"notes": ["The free electrons' plasma energy is 4.15 eV (4.9 along a, 4.0 along b and 3.4 perpendicular to the ab plane). The plasmon is given for light polarised in the direction in which the crystal conducts best. That polarisation's ε₁ first rises through zero at 8.97 eV, but with an ε₂ of 2.8 that is too damped to count as a plasmon. With such a loss a zero counts only if its width is under a fifth of its energy, and this one's width is 6.75 eV. That polarisation has no plasmon up to 24 eV.", "For light polarised in the direction in which the crystal conducts best, the ε₂ of the transitions between bands is already over 1 at 0.3 eV, the lowest energy that is looked at, so no onset is given.", "The absorption of a small sphere of it in water has no strong, clear peak between 0.5 and 5 eV, but rises to 95 μm² per μm³ by 5 eV. The sphere's plasmon needs ε₁ near −3.5 and a small ε₂.", "From 0.66 eV to 1.44 eV, ε₁ is negative for one polarisation and positive for another. But to count as hyperbolic it has to be larger in size than ε₂ in both, and no such range is 0.05 eV wide. Within that stretch it comes nearest at 1.12 eV, where ε is −22 + 54i along a and 20 + 55i perpendicular to the ab plane."]}, "run_times": {"this_property": ["r²SCAN single point with independent-particle optics (5 atoms, 1,296 k-points, 324-point k-mesh for the optics, 85 bands, k·p interpolation between the k-points, spin-polarised): 40 s on 16 vCPUs (AMD EPYC)."]}}